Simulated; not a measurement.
{"formula": "CrGeON", "space_group": "Pmc2_1", "property": "magnetic ordering temperature, exchange couplings and magnons", "method": {"name": "r²SCAN fit to collinear orders' energies, with a classical Monte Carlo", "program": "The DFT code and UppASD 6.0.2", "known_error": "On insulators in our tests, it came within a quarter of the measured ordering temperature for 8 of 17, and was mostly too high."}, "notes": ["The couplings are from the energies of collinear orders, with the relaxed crystal held. 26 runs were made, in cells of up to 32 atoms. The k-meshes have 48 to 200 points.", "The Curie–Weiss temperature is much rougher than an ordering temperature, and can have the wrong sign where couplings compete.", "A coupling's neighbours are the number of such pairs that an atom of its first site has, on average.", "With the same couplings, quantum spins S would have mean-field and Curie–Weiss temperatures (S + 1)/S times as large as these classical ones.", "For Cr, Mn, Fe and Ni, r²SCAN's couplings are about 1.2 to 2.2 times too strong (judging by Alaei et al., arXiv:2504.15764). Classical spins order too low, which partly hides that in the temperature.", "The remaining notes are on the crystal's structure and ground state.", "r²SCAN can choose the wrong magnetic order, or give one to a crystal that really has none."], "caution": "Some of these results are doubtful; see the notes after them.", "values": {"neel_temperature_K": 881, "mean_field_temperature_K": 2390, "curie_weiss_temperature_K": -3050, "model_keeps_the_order": true, "magnon_bandwidth_meV": 268, "fastest_magnon_speed_km_per_s": 86, "mean_spins_with_what_they_induce_μB": {"Cr": 4.5}, "chief_couplings": [{"pair": "Cr–Cr", "distance_Å": 2.87, "neighbours": 2, "spins": "opposed", "J_meV": -191.3}, {"pair": "Cr–Cr", "distance_Å": 3.06, "neighbours": 2, "spins": "opposed", "J_meV": -160.3}, {"pair": "Cr–Cr", "distance_Å": 4.2, "neighbours": 4, "spins": "parallel", "J_meV": -17.6}, {"pair": "Cr–Cr", "distance_Å": 5.21, "neighbours": 2, "spins": "parallel", "J_meV": -7.1}]}, "structure": {"cell": {"a": 3.061, "b": 6.001, "c": 5.209}, "sites": [["Cr", "2a", 0, 0.1004, 0], ["Ge", "2b", 0.5, 0.3748, 0.4397], ["O", "2a", 0, 0.24, 0.5687], ["N", "2b", 0.5, 0.3511, 0.092]], "relaxed_in": "r²SCAN", "starting_structure": "a calculated one from the Open Quantum Materials Database"}, "ground_state": {"method": "r²SCAN", "program": "dft", "energy_above_hull_meV_per_atom": 659, "magnetic_order": "antiferromagnetic"}, "notes_on_the_results": {"notes": ["They are fitted to E = −Σ J e·e over pairs of unit vectors, so a positive J favours parallel spins. There are 7 couplings, out to 6.0 Å, which take in those of longer bonds. Of the couplings, 3 are too small to tell from none, and taken as none. The fit misses the energies by 6.1 meV per spin, where those energies span 710 meV per spin.", "All of one atom's couplings add up to: Cr +618 meV. In such a sum each counts as positive where it favours this order. In the model, parallel spins lie 703 meV per spin above this order, with the structure held.", "In the model this order is stable against every small turn, so no spiral, canting or other order lies lower.", "In one direction its order has next to no stiffness, since its layers or chains are hardly coupled or since couplings cancel, and a lone layer or chain of such spins never quite orders. So the Monte Carlo's figure is only an estimate: the temperature at which the order spreads across the finite sample that was simulated, or across one of its layers. Whether and where the real crystal orders would depend on its anisotropy and on quantum fluctuations, which are left out.", "The magnons are from linear spin-wave theory without anisotropy. The long waves' speed in the slowest direction couldn't be settled.", "The remaining notes are on the crystal's structure and ground state.", "The crystal's relaxation moved far from the starting structure.", "Without a U, the gap in r²SCAN of a compound with moments on an open d shell can be several times too narrow."]}, "run_times": {"this_property": ["r²SCAN single point, 18 runs (spin-polarised): from 11 s (8 atoms, 200 k-points) to 33 s (16 atoms, 120 k-points) on 4 vCPUs (AMD EPYC), summing to 6.5 min.", "r²SCAN single point, 8 runs (spin-polarised): from 8 s (16 atoms, 5×5×5 k-mesh) to 23 s (32 atoms, 48 k-points) on 16 vCPUs (AMD EPYC), summing to 2.2 min.", "UppASD, classical Heisenberg Monte Carlo temperature scan with the model's ground state and spin waves (4 spins and 20 couplings per cell, supercells of some thousands of spins): 42 s on 16 vCPUs (AMD EPYC).", "Together these used 73 vCPU-minutes."]}}